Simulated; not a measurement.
{"formula": "Li2HfO3", "space_group": "C2/c", "property": "point defect", "of": {"defect": "Nb on Hf's site"}, "method": {"name": "r²SCAN supercell at one k-point, searched from several starting structures in PBEsol, relaxed in VASP, given its energies by single points in our DFT code, corrected for its size, and set against HSE06's band edges", "program": "VASP 6.6.1 for the supercells' structures, with our DFT code for their energies, our DFT code for the band edges and the permittivity, and pydefect 0.10.1 for the correction", "known_error": "Twenty donors' levels were 0.15 eV from measured ones on average, but the seven deeper than 0.1 eV were 0.4 off and the worst 1.4; formation energies were 0.5 eV off for Schottky and Frenkel pairs, nearly all in halides, and a like calculation of neutral oxygen vacancies was 0.8 eV off. All those tests but the oxygen vacancies' had VASP's energies for the supercells, and not our DFT code's. The cells weren't relaxed again in our DFT code, which would usually change the energies only slightly. A capture's relaxation and emission peak are more sensitive to that."}, "notes": ["Charges from +1 to −3 were calculated, in a supercell of 96 atoms whose images lie 10.7 Å apart. There, at one mean-value k-point, away from Γ, VASP relaxed 22 defect structures with PBEsol, and then, with r²SCAN, the best at each charge that the defect held. A relaxation stops, often at its first step in the second functional, once it is predicted to gain under 4 meV more in the first or 8 meV in the second, and that gain is counted. One that runs out of steps may have up to 50 meV left. The size correction (after Kumagai and Oba) uses a static permittivity of 19 to 47 by axis.", "Where Nb has a partly filled d or f shell, its levels are less sure, since r²SCAN misplaces such a shell.", "Each charge's spin was chosen at a k-point that splits degenerate levels, and in PBEsol unless another came close there, so a higher one may be the true one. Only the nearest neighbours are listed, so longer bonds may be left out. HSE06 often makes so wide a gap too narrow, by a few tenths of an eV or, in the widest, by over 2 eV, so levels may lie further from one edge or both than is given, and one just inside the true gap may be missed. The edges' error also passes into the formation energies of charged states, and of those with a shallow or localised carrier.", "The remaining notes are on the crystal's structure and ground state.", "The gap in r²SCAN is typically 20 to 30% too narrow, by our tests."], "caution": "Some of these results are doubtful; see the notes after them.", "structure": {"cell": {"a": 5.363, "b": 8.967, "c": 5.359, "beta": 112.29}, "sites": [["Li", "4e", 0, 0.2407, 0.25], ["Li", "4e", 0, 0.9249, 0.25], ["Hf", "4e", 0, 0.5913, 0.25], ["O", "4c", 0.25, 0.25, 0], ["O", "8f", 0.2298, 0.4243, 0.5135]], "relaxed_in": "r²SCAN", "starting_structure": "a calculated one from the Materials Cloud three-dimensional crystals database, as copied in the data set Massive Atomic Diversity"}, "values": {"host_band_gap_eV": 6.02, "stable_charges": [1, 0, -1, -2], "transition_levels": [{"charges": "+1/0", "above_valence_band_eV": 4.43, "below_conduction_band_eV": 1.59}, {"charges": "0/-1", "above_valence_band_eV": 4.81, "below_conduction_band_eV": 1.21}, {"charges": "-1/-2", "above_valence_band_eV": 5.34, "below_conduction_band_eV": 0.68}], "formation_energy_with_fermi_level_at_valence_band_top_eV": {"+1": -3.45, "0": 0.98, "-1": 5.79, "-2": 11.13, "-3": 17.27}, "formation_energy_with_fermi_level_in_mid_gap_eV": -0.44, "growth_for_these_energies": {"favours_the_defect": "most", "chemical_potentials_from_elements_at_0_K_eV": {"Nb": -0.76, "Hf": -3.07}, "in_equilibrium_with": ["solid Li₃NbO₄ from the Materials Project", "solid LiNbO₂ from the Materials Project"]}, "unpaired_electrons": {"+1": 0, "0": 1, "-1": 2, "-2": 3}, "capture_of_a_carrier": {"charge_before": 0, "captures": "hole", "zero_phonon_line_eV": 4.43, "relaxation_energy_eV": 1.12, "mean_phonon_energy_meV": 84, "huang_rhys_factor": 13.4, "classical_barrier_to_nonradiative_capture_eV": 2.44, "emission_peak_if_radiative_eV": 3.31, "emission_width_at_300_K_eV": 0.75}}, "ground_state": {"method": "r²SCAN", "program": "our DFT code", "energy_above_hull_meV_per_atom": 0, "magnetic_order": "none"}, "notes_on_the_results": {"notes": ["Aligned by the mean electrostatic potential, HSE06's valence-band top lies 0.75 eV below r²SCAN's, and its conduction-band bottom 0.30 eV above r²SCAN's, whose gap is 4.97 eV with the supercell's settings. These values leave out spin–orbit coupling, which narrows the ground state's gap by 0.02 eV. Unless it is said below, a deep level stays put while those edges move, so its depth changes by that edge's shift.", "The formation energies and levels are from single points in our DFT code with r²SCAN, at the same k-point, on the structures that VASP relaxed: the perfect cell's and the defect's at charges of +1, 0, −1, −2 and −3. The elements' energies are our DFT code's too, as the chemical potentials are. The structures, the spins, the orbitals that decide which states count and the relaxation that follows a capture are VASP's. So are r²SCAN's own gap and band edges above, and the energy by which the perfect crystal traps a carrier, which therefore compares only roughly with the energies here.", "At a charge of +1, it has 6 O at 2.01 to 2.05 Å, where Hf had 6 O at 2.06 to 2.11 Å. At a charge of 0, with one unpaired electron and 84% of the atoms' spin on one Nb, it has 6 O at 2.02 to 2.14 Å, where Hf had 6 O at 2.06 to 2.11 Å. At a charge of −1, with two unpaired electrons and 84% of the atoms' spin on one Nb, it has 6 O at 2.12 to 2.23 Å, where Hf had 6 O at 2.06 to 2.11 Å. At a charge of −2, with three unpaired electrons and 81% of the atoms' spin on one Nb, it has 6 O at 2.19 to 2.24 Å, where Hf had 6 O at 2.06 to 2.11 Å.", "At a charge of 0 the defect can capture a hole from the valence-band top, which frees 4.43 eV. The atoms then move, by 1.3 amu^½ Å in mass-weighted distance, and give 1.12 eV to phonons, so the emission peaks at 3.31 eV. Of that relaxation, 0.47 eV is the correction for the cell's size, mostly for the ions' polarisation beyond it. The motion and its forces are only those within the cell. By the forces that set off that motion, the phonons' mean energy is 84 meV, and so the Huang–Rhys factor is 13. That makes the band 0.72 eV wide at half its height in the cold, and 0.75 eV at 300 K. The two states' parabolas cross 2.4 eV up, which is the classical barrier to capture without light. Any error in HSE06's gap passes into these energies. Stiff modes rule the phonons' mean energy, so the Huang–Rhys factor is a lower bound. This isn't the light of a transition within Nb's own d or f shells, which wasn't calculated. The hole is taken from its band's edge, though by this method it first traps itself in this crystal, by 0.77 eV, which would lower the zero-phonon line by as much. In our tests in GaN, this method's emission peaks were 0.15 to 0.9 eV too low.", "O₂ is taken as no richer than at 1000 K and 1 bar, and all else is at 0 K. With the Fermi level less than 3.45 eV above the valence-band top, or less than 0.45 eV below the conduction-band bottom, its energy is below zero, so it would form until it had pushed the Fermi level back."]}, "run_times": {"this_property": ["Our DFT code, r²SCAN single point, 7 runs: from 6 s (12 atoms, 84 k-points) to 2.7 min (96 atoms, 1 k-point, spin-polarised, charged cell) on 4 vCPUs (Intel Xeon), summing to 11 min.", "Our DFT code, HSE06 single point with band energies (12 atoms, 60 k-points, bands at 3 k-points): 42 s on 16 vCPUs (Intel Xeon).", "Our DFT code, r²SCAN single point with band energies (12 atoms, 180 k-points, bands at 4 k-points): 26 s on 4 vCPUs (Intel Xeon 6975P-C).", "Our DFT code, r²SCAN DFPT Γ-point phonons, permittivity and Born charges with their ground state (12 atoms, 84 k-points, further k-points of its own for the field's response): 33 s on 4 vCPUs (AMD EPYC 9R45).", "pydefect, finite-size charge corrections, 26 runs: 1 to 5 s each on 4 vCPUs, summing to 64 s.", "Its runs, timed or not, include those on the perfect crystal, and any on an element, but not those behind its hull of competing phases."]}}